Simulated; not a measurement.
{"reaction": "Se(OiPr)2 + NH3 → Se(NH2)(OiPr) + iPrOH", "what": "Exchange of OiPr in diisopropoxoselenium with NH3, in the gas", "ligands": {"OiPr": "isopropoxo", "NH2": "amido"}, "about": "Each species is calculated as one uncharged molecule in vacuum, in its lowest form found, whatever its form in a real solid, liquid or vapour. Molecules are chosen to fill series, and some have never been made.", "series": ["Exchange of OiPr in M(OiPr)2 with NH3, in the gas", "Exchange of X in SeX2 with NH3, in the gas"], "method": {"program": "The DFT code, in Gaussian basis sets, with all electrons and scalar relativity (X2C).", "structures": "Shapes, conformers and spins were searched with the learned potential OrbMol-v2. The lowest few of each spin were then relaxed in PBE0-D3(BJ), which also gave the harmonic vibrations. That used x2c-TZVPPall on C and H, and the energies' basis on other atoms.", "energies": "Single points on those structures, each with a search for lower electronic states, in x2c-TZVPPall (quadruple zeta from K on) with added diffuse functions, and with no counterpoise correction. Open shells are unrestricted, and so is a singlet where that lowers it. Each species has the spin that is lowest in ωB97M-V, which is the main method. ωB97M(2) is a double hybrid.", "CCSD(T)": "On restricted Hartree–Fock orbitals, in x2c-TZVPPall, plus MP2's change on going to x2c-QZVPPall with added diffuse functions. Hf to Hg instead have cc-pwCVTZ-PP and cc-pwCVQZ-PP, with core potentials. The valence is correlated, with any shells just under it, and the rest is frozen. It isn't extrapolated to a complete basis.", "thermal_terms": "An ideal gas at 1 bar, of rigid rotors with PBE0-D3(BJ)'s unscaled harmonic vibrations. The entropy of modes under about 100 cm⁻¹ is damped by Grimme's formula. Only one conformer counts, so entropies and free energies of floppy molecules are rough. All the methods share these terms, and the spin–orbit shift.", "charges_and_bond_orders": "Intrinsic charges and spin populations come from the DFT code's own form of intrinsic atomic orbitals, and bond orders are Wiberg–Mayer indices in similar orbitals.", "spin_orbit_coupling": "Only degenerate radicals' first-order lowering is counted, from their PBE0 orbitals, or for a free atom from the DFT code's built-in PBE atom."}, "check_against_measurements": "This reaction counts as unchecked, as the check had too few cases like it. On 30 measured exchange enthalpies (nearly all the mean, per ligand, of replacing all of a centre's halides, methyls or hydrides with HF or water), ωB97M-V is off by a mean of 5 kJ/mol (11%), and passes the marks that were set beforehand.", "check_of_the_search": "Of 139 random reactions that were searched again, with 2.5 times the effort and other random starts, 0 of 263 species and 2 of 32 saddles came out over 4 kJ/mol lower. The largest fall in a barrier was 41 kJ/mol (13%). The reaction enthalpies moved by a mean of 0.1 kJ/mol (0.04%). That leaves out 1 whose repeat hadn't ended.", "products_less_reactants": {"enthalpy_at_298_K_kJ_per_mol": {"ωB97M-V": -1.0, "PBE0-D3(BJ)": -5.1, "r²SCAN-D4": 1.2, "ωB97M(2)": 3.0, "CCSD(T)": 1.7}, "agreement": "The 5 values leave its sign open, as at least one is within 4 kJ/mol of zero. They span 8 kJ/mol.", "its_parts_kJ_per_mol": {"ωB97M-V electronic energy": -1.9, "spin–orbit shift": 0.0, "PBE0-D3(BJ) zero-point energy": 4.4, "heating to 298 K": -3.5}, "PBE0-D3(BJ)_entropy_at_298_K_J_per_mol_K": 41, "ωB97M-V_Gibbs_energy_at_1_bar_kJ_per_mol": {"298 K": -13, "500 K": -23, "700 K": -33}, "D3(BJ)_dispersion's_part_of_PBE0's_value_kJ_per_mol": 6.9}, "barrier": {"path": "One step, in the reactant's spin, in which one molecule of the co-reactant binds to the centre, and passes a hydrogen to the leaving ligand's donor atom. No other mechanism was searched, and one may be faster. Any complex of the two reactants isn't calculated here. Where a Lewis acid meets a base such as NH3 or H2O, the barrier from their complex can be higher by 100 kJ/mol or more.", "search": "It's the lowest found in 40 tries with the learned potential OrbMol-v2, refined in ωB97M-V. Only the potential's own saddle, which lies close by, was followed downhill to both sides. ", "check_against_measurements": "This kind of step is unchecked, as the check had no such case. A check on 9 measured activation energies (of β-hydride elimination from alkyls of B, Al and Ga, and of the decay of SiH4, Si2H6 and GeH4) missed its marks, as only 5 gave a saddle in PBE0. With ωB97M-V added for such saddles, 9 of the same cases give one, and ωB97M-V is off by a mean of 10 kJ/mol (6.3%), and most on Si2H6, whose saddle lies under its products. Its changes between like molecules are 83% off, and too few are clear for a verdict.", "notes": ["PBE0-D3(BJ) gave no saddle here that could be followed down to both sides, so for this barrier the structures and vibrations of the saddle and the reactants are ωB97M-V's."], "from_the_separate_reactants_to_the_saddle_without_tunnelling": {"enthalpy_at_298_K_kJ_per_mol": {"ωB97M-V": 140.4, "PBE0-D3(BJ)": 125.3, "r²SCAN-D4": 118.2, "ωB97M(2)": 144.1, "CCSD(T)": 142.5}, "agreement": "The 5 values agree on its sign. They span 26 kJ/mol, or 18% of ωB97M-V's.", "its_parts_kJ_per_mol": {"ωB97M-V electronic energy": 143.7, "spin–orbit shift": 0.0, "ωB97M-V zero-point energy": 1.7, "heating to 298 K": -5.0}, "ωB97M-V_entropy_at_298_K_J_per_mol_K": -154, "ωB97M-V_Gibbs_energy_at_1_bar_kJ_per_mol": {"298 K": 186, "500 K": 218, "700 K": 249}, "D3(BJ)_dispersion's_part_of_PBE0's_value_kJ_per_mol": -10.3}, "saddle_in_ωB97M-V_with_PBE0's_charges_and_orders": {"imaginary_wavenumber_cm⁻¹": 278, "breaking": [{"bond": "N–H", "length_Å": 1.529, "order": 0.27}, {"bond": "Se–O", "length_Å": 2.054, "order": 0.48}], "forming": [{"bond": "O–H", "length_Å": 1.046, "order": 0.57}, {"bond": "Se–N", "length_Å": 2.082, "order": 0.62}], "moving_hydrogen's_intrinsic_charge_e": 0.37, "centre's_intrinsic_charge_e": 0.6, "atoms_Å": "Se 0.000 0.000 0.000; C 2.082 2.938 -2.394; C 0.930 2.420 -1.556; C 0.401 3.438 -0.565; O 1.395 1.231 -0.870; H 2.910 3.256 -1.759; H 2.440 2.163 -3.070; H 1.756 3.793 -2.986; H 0.123 2.066 -2.195; H -0.406 3.014 0.032; H 0.009 4.302 -1.100; H 1.194 3.780 0.102; C -0.352 -2.350 -2.503; C 0.056 -0.895 -2.673; C -0.245 -0.385 -4.073; O -0.653 -0.071 -1.751; H 0.188 -2.992 -3.200; H -1.422 -2.457 -2.687; H -0.139 -2.691 -1.490; H 1.132 -0.799 -2.486; H -1.318 -0.433 -4.262; H 0.267 -0.989 -4.824; H 0.077 0.650 -4.186; N 1.298 0.757 1.441; H 1.722 1.383 0.113; H 0.790 1.265 2.154; H 1.837 0.024 1.881"}}, "rates": {"method": "Transition-state theory for this one path, with no tunnelling or recrossing, for a free precursor molecule in 100 Pa of the co-reactant. It's capped where the step or its reverse would outrun the collisions of hard spheres 5 Å across. Where the two bind by over about 90 kJ/mol, most of the precursor can be held as their complex, and reacts more slowly than this. It's the forward rate alone, in the high-pressure limit, so a small molecule at a reactor's pressure can be far slower, and a surface far faster. The rates aren't checked against measurements, and an error of 10 kJ/mol changes one 8-fold at 300 °C. The methods share their entropies, whose error can be tenfold too, and isn't in the spread.", "200 °C": {"log10_of_the_rate_per_s": {"ωB97M-V": -13.6, "PBE0-D3(BJ)": -11.9, "r²SCAN-D4": -11.1, "ωB97M(2)": -14.0, "CCSD(T)": -13.8}, "spread_across_methods_in_powers_of_ten": 2.9, "in_ωB97M-V": {"set_by": "the saddle", "ΔH_kJ_per_mol": 141, "log10_of_the_prefactor_of_exp(−ΔH/RT)_per_s": 2.0}}, "300 °C": {"log10_of_the_rate_per_s": {"ωB97M-V": -10.8, "PBE0-D3(BJ)": -9.4, "r²SCAN-D4": -8.8, "ωB97M(2)": -11.1, "CCSD(T)": -11.0}, "spread_across_methods_in_powers_of_ten": 2.4, "in_ωB97M-V": {"set_by": "the saddle", "ΔH_kJ_per_mol": 141, "log10_of_the_prefactor_of_exp(−ΔH/RT)_per_s": 2.1}}, "400 °C": {"log10_of_the_rate_per_s": {"ωB97M-V": -8.8, "PBE0-D3(BJ)": -7.7, "r²SCAN-D4": -7.1, "ωB97M(2)": -9.1, "CCSD(T)": -9.0}, "spread_across_methods_in_powers_of_ten": 2.0, "in_ωB97M-V": {"set_by": "the saddle", "ΔH_kJ_per_mol": 142, "log10_of_the_prefactor_of_exp(−ΔH/RT)_per_s": 2.2}}}, "species": [{"species": "Se(OiPr)2", "name": "diisopropoxoselenium", "formula": "C6H14O2Se", "spin": "singlet", "starts_relaxed": {"by the learned potential": 32, "by DFT, until clearly higher": 3}, "in_PBE0-D3(BJ)": {"bonds_to_the_centre": [{"ligand": "OiPr", "count": 2, "distances_Å": {"Se–O": 1.777}, "bond_order": 0.88, "relaxed_force_constant_N_per_m": 349, "ligand's_intrinsic_charge_e": -0.33}], "angles_degrees": {"O–Se–O": [104]}, "centre's_charge_e": {"intrinsic": 0.66, "Bader": 0.97}, "dipole_moment_D": 0.61, "highest_filled_level_eV": -6.26, "orbital_gap_eV": 5.7, "zero_point_energy_kJ_per_mol": 516.7, "entropy_at_298_K_J_per_mol_K": 451, "strongest_harmonic_infrared_bands_[cm⁻¹,km/mol]": [[681, 76], [854, 93], [957, 119], [1140, 156], [3135, 110]], "atoms_Å": "Se 0.000 0.000 0.000; C -1.145 0.346 -3.170; C -0.183 1.257 -2.439; C -0.213 2.675 -2.959; O -0.522 1.340 -1.043; H -2.165 0.724 -3.079; H -0.887 0.299 -4.230; H -1.113 -0.664 -2.760; H 0.833 0.854 -2.519; H -1.215 3.096 -2.855; H 0.485 3.305 -2.407; H 0.060 2.695 -4.016; C -3.070 -2.453 0.716; C -2.446 -1.079 0.644; C -3.388 -0.038 0.080; O -1.281 -1.217 -0.189; H -3.955 -2.432 1.355; H -2.364 -3.179 1.120; H -3.374 -2.784 -0.280; H -2.117 -0.769 1.642; H -4.274 0.051 0.712; H -2.903 0.937 0.024; H -3.707 -0.323 -0.925"}}, {"species": "NH3", "name": "ammonia", "formula": "H3N", "smiles": "N", "spin": "singlet"}, {"species": "Se(NH2)(OiPr)", "name": "amido(isopropoxo)selenium", "formula": "C3H9NOSe", "spin": "singlet", "starts_relaxed": {"by the learned potential": 32, "by DFT, until clearly higher": 3}, "in_PBE0-D3(BJ)": {"bonds_to_the_centre": [{"ligand": "NH2", "count": 1, "distances_Å": {"Se–N": 1.801}, "bond_order": 1.04, "relaxed_force_constant_N_per_m": 311, "ligand's_intrinsic_charge_e": -0.19}, {"ligand": "OiPr", "count": 1, "distances_Å": {"Se–O": 1.801}, "bond_order": 0.82, "relaxed_force_constant_N_per_m": 318, "ligand's_intrinsic_charge_e": -0.36}], "angles_degrees": {"N–Se–O": [104]}, "centre's_charge_e": {"intrinsic": 0.56, "Bader": 0.87}, "dipole_moment_D": 1.96, "highest_filled_level_eV": -6.35, "orbital_gap_eV": 5.89, "zero_point_energy_kJ_per_mol": 327.8, "entropy_at_298_K_J_per_mol_K": 380, "strongest_harmonic_infrared_bands_[cm⁻¹,km/mol]": [[542, 235], [966, 65], [1147, 68], [3050, 32], [3131, 57]], "atoms_Å": "Se 0.000 0.000 0.000; N 1.607 -0.657 -0.478; H 2.402 -0.147 -0.126; H 1.696 -0.863 -1.463; C 0.648 3.724 -1.378; C 0.458 2.702 -0.279; C -0.413 3.214 0.847; O -0.130 1.555 -0.899; H 1.115 4.628 -0.981; H 1.279 3.324 -2.171; H -0.317 3.995 -1.810; H 1.441 2.422 0.123; H -1.393 3.503 0.461; H 0.042 4.085 1.324; H -0.551 2.445 1.609"}}, {"species": "iPrOH", "name": "isopropanol", "formula": "C3H8O", "smiles": "CC(C)O", "spin": "singlet"}], "run_times": ["search over shapes, conformers and spins, with the learned potential OrbMol-v2, 4 runs (4 to 23 atoms): 11 to 208 s each on 4 vCPUs (AMD EPYC).", "PBE0-D3(BJ) relaxations and vibrations, in the DFT code, 2 runs (15 to 23 atoms): 203 to 356 s each on 8 vCPUs (AMD EPYC).", "single points in four functionals, with PBE0's charges and bond orders, in the DFT code, 3 runs (15 to 23 atoms): 82 to 216 s each on 8 vCPUs (AMD EPYC).", "PBE0-D3(BJ) relaxations and vibrations, in the DFT code, 2 runs (4 to 12 atoms): 7 to 21 s each on 4 vCPUs (AMD EPYC).", "single points in four functionals, with PBE0's charges and bond orders, in the DFT code, 3 runs (4 to 12 atoms): 7 to 40 s each on 4 vCPUs (AMD EPYC).", "CCSD(T) in a triple-zeta basis, and MP2 in a quadruple-zeta one, in the DFT code, 3 runs (23 to 27 atoms): 23 to 37 s each on one H200.", "CCSD(T) in a triple-zeta basis, and MP2 in a quadruple-zeta one, in the DFT code, 2 runs (4 atoms): 3 to 4 s each on 4 vCPUs (AMD EPYC).", "CCSD(T) in a triple-zeta basis, and MP2 in a quadruple-zeta one, in the DFT code (15 atoms): 113 s on 16 vCPUs (AMD EPYC).", "CCSD(T) in a triple-zeta basis, and MP2 in a quadruple-zeta one, in the DFT code (12 atoms): 17 s on 8 vCPUs (AMD EPYC).", "search for the saddle point, with the learned potential OrbMol-v2 (27 atoms): 444 s on 4 vCPUs (Intel Xeon).", "PBE0-D3(BJ) saddle search and vibrations, in the DFT code (27 atoms): 589 s on 16 vCPUs (AMD EPYC).", "ωB97M-V saddle search, relaxations and vibrations, in the DFT code (27 atoms): 407 s on 16 vCPUs (AMD EPYC).", "single points in four functionals, with PBE0's charges and bond orders, in the DFT code (27 atoms): 228 s on 16 vCPUs (AMD EPYC)."]}